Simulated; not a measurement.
{"formula": "Ca3Ni2O7", "space_group": "Cmc2_1", "property": "magnetic ground state among collinear orders", "method": {"name": "r²SCAN", "program": "dft", "known_error": "On insulators without a U in our tests, it told rightly whether a magnet has a net moment or is an antiferromagnet in 124 of 135, missed measured ordered moments by 0.4 μB on average, and gave an order to 9 of 22 that really have none. Its competing phases and elements may have used any of our builds. Put on one zero, their energies agreed within 0.13 meV per atom in nine of ten, but about one magnetic run in fifty ended in another state."}, "notes": ["No start had opposed spins."], "caution": "Some of these results are doubtful; see the notes after them.", "structure": {"cell": {"a": 19.236, "b": 5.181, "c": 5.205}, "sites": [["Ca", "4a", 0, 0.2427, 0], ["Ca", "8b", 0.1862, 0.2468, 0.0824], ["Ni", "8b", 0.0972, 0.2489, 0.5451], ["O", "4a", 0, 0.3209, 0.5523], ["O", "8b", 0.0836, 0.0437, 0.251], ["O", "8b", 0.1107, 0.4594, 0.8339], ["O", "8b", 0.1946, 0.2091, 0.5451]], "relaxed_in": "r²SCAN", "starting_structure": "a calculated one from the Materials Project"}, "values": {"magnetic_order": "none", "kind_of_order_is_decided_in_this_method": false, "net_moment_μB_per_formula_unit": 0.0}, "ground_state": {"method": "r²SCAN", "program": "dft", "energy_above_hull_meV_per_atom": 61}, "notes_on_the_results": {"notes": ["In r²SCAN+U the crystal comes out ferrimagnetic instead.", "No lower state came from starting with parallel spins. The first, coarse run had moments, which died in the relaxation.", "In r²SCAN, a gap as narrow as this crystal's is often half the real one, or less."]}}